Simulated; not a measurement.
{"material": "CaPb3", "space_group": "Pm-3m (221)", "method": "Plane-wave PAW DFT in our DFT code, on a perfect, fully ordered crystal, which may really be disordered, or stable only at another pressure or temperature. The main method, r²SCAN, relaxed it at 0 K within its space group, and searched its primitive cell for a lower electronic or magnetic state. Its Fermi surface is in r²SCAN, PBEsol, LAK (the meta-GGA of Lebeda, Aschebrock and Kümmel), HSE06 and r²SCAN with spin–orbit coupling, all from that structure and any moments, with no further search. Spin–orbit coupling is left out unless it's named. The interpolated bands were cut into sheets at a row of energies, for a thermal mean at 295 K, and Chambers's formula was summed over the electrons' semiclassical orbits on them, without magnetic breakdown. Except in any section on phonons, the scattering isn't calculated. Every state is assumed to have either the same mean free path λ or the same relaxation time, whose size then cancels from the weak-field Hall coefficient. In r²SCAN, PBEsol, LAK, HSE06 and r²SCAN with spin–orbit coupling the sheets are the program's coarser ones, since the run with the usual ones failed. The Hall tensors for assumed scattering in r²SCAN, PBEsol, LAK, HSE06 and r²SCAN with spin–orbit coupling, at 295 K, and any bands' parts of them, come instead from further runs, in which our own code summed the weak-field limit of Chambers's formula over the sheets' triangles, with no orbits. Those sheets were cut at the usual accuracy, though in PBEsol, LAK and HSE06 without the program's optional refinement.", "definitions": "The Hall tensor R is that of E = (R B) × J, and is negative for electrons. Its mean is a third of its trace. The Hall density is 1/|eR|, from that mean, and counts the carriers only for a single round pocket. ρλ is the resistivity times an equal path, and its mean is that of the mean conductivity. The Hall mobility is the size of the mean R over the mean resistivity, so in an anisotropic metal it mixes directions. It's left out where the anisotropy is extreme, or puts it above the mobility for every choice of axes. The ballistic conductance is per area of the named plane. x lies along a, y in the plane of a and b, and z at right angles to both.", "tests": "Our tests, as shares of a Hall tensor's largest component (or of 0.5e-10 m³/C, if that is more), for assumed scattering: in the main method, finer meshes and sheets moved about 4,000 metals' tensors at 0 K by a median 0.3%, about one in 100 by over 10%, and the worst by 56%. Our own sum over the triangles stands in for the orbits where the usual sheets failed, where ρλ differs over tenfold between directions, or where the tensors at 0 and 295 K lie very far apart. In PBEsol, VASP with BoltzTraP2 repeated 131 cells of up to 8 atoms within a median 2.5% for equal paths and 5% for equal times, though a tenth were over about 20% off, and the worst 73%. The finer settings moved the mean transverse magnetoresistance at 100 T nm by a median 0.3% of itself and up to 20%, where it's over 0.001%. HSE06's k-mesh is twice as coarse as the others', and neither it nor the phonons' meshes were tested.", "lab_check": "Our Hall coefficients missed their lab check, which was fixed beforehand for equal paths. In 15 nonmagnetic compounds at room temperature, two of them silicides and none an aluminide, the main method's differed from the measured ones by a median 59%, with one sign wrong, and 5 of 14 elements' signs were wrong too. For equal times the compounds' differed by 57%, with no sign wrong. With the phonons' own scattering they differed by 39%, with no sign wrong, in the 14 that gave a value. Most of the measurements are of films or were read off figures, and three doubtful ones were left out. Other studies of three of our worst misses, which we looked for only afterwards, differ from those used by up to tenfold and lie nearer to ours, so these figures may overstate our errors up to twofold.", "series": ["The Ca–Pb system: Hall coefficients", "Crystals in Pm-3m with 3 Pb and 1 X in the primitive cell: Hall coefficients", "Crystals in Pm-3m with 1 Ca and 3 X in the primitive cell: Hall coefficients"], "doubts": ["Some of these results are doubtful; see the notes after them."], "with_the_phonons'_scattering": {"method": "The linearised Boltzmann equation was solved at 295 K, at each functional's own 0 K lattice and without spin–orbit coupling, with harmonic phonons and their couplings from density-functional perturbation theory. It leaves out thermal expansion, anharmonicity, defects and all other scattering. The mean free path is ρλ over the resistivity, averaged over three axes.", "doubts": ["Some of these results are doubtful; see the notes after them."], "by_method": {"PBEsol": {"Hall_coefficient_1e-10_m3_C": -8.45, "resistivity_uohm_cm": 21.4, "mean_free_path_nm": 10.4, "Hall_mobility_cm2_V_s": 39.0, "cell_lengths_A": [4.862, 4.862, 4.862]}, "RPBE": {"Hall_coefficient_1e-10_m3_C": -8.41, "resistivity_uohm_cm": 29.3, "mean_free_path_nm": 7.28, "Hall_mobility_cm2_V_s": 29.0, "cell_lengths_A": [5.033, 5.033, 5.033]}}, "no_result": {"r²SCAN": "Its harmonic phonons have imaginary modes, of up to 2.8i meV, beside which the scattering has no converged value."}, "the_resistivity's_lab_check": "This method missed its lab check. At room temperature the main method differed from the measured phonon-limited resistivities of 10 compounds by a factor of 1.6 on average (7 too low). Studies of one compound can differ by 70%. It differed from 16 less certain values, most of which include defects' resistance, by a factor of 1.9 on average (15 too low).", "notes_on_the_results": {"doubts": ["In PBEsol and RPBE the resistivity hadn't converged with the scattering's mesh.", "In RPBE the program warned that its phonons hadn't converged with their meshes."]}}, "Hall_coefficient_at_295_K_for_assumed_scattering_1e-10_m3_C": {"r²SCAN": {"equal_mean_free_paths": -23.8, "equal_relaxation_times": -8.17}, "PBEsol": {"equal_mean_free_paths": -22.2, "equal_relaxation_times": -7.4}, "LAK": {"equal_mean_free_paths": -24.6, "equal_relaxation_times": -8.55}, "HSE06": {"equal_mean_free_paths": -23.1, "equal_relaxation_times": -7.64}, "r²SCAN with spin–orbit coupling": {"equal_mean_free_paths": -13.0, "equal_relaxation_times": -0.792}}, "its_mean_for_equal_paths": {"sign": "All 5 methods with a value have it negative, though they share that assumption.", "range_across_methods_1e-10_m3_C": 11.6, "as_percent_of_their_mean_size": 54.0}, "from_that_mean": {"r²SCAN": {"sign": "as of electrons", "Hall_density_1e22_per_cm3": 0.263, "Hall_density_per_atom": 0.0779, "Hall_mobility_for_each_nm_of_path_cm2_V_s": 10.2}, "PBEsol": {"sign": "as of electrons", "Hall_density_1e22_per_cm3": 0.282, "Hall_density_per_atom": 0.0836, "Hall_mobility_for_each_nm_of_path_cm2_V_s": 10.2}, "LAK": {"sign": "as of electrons", "Hall_density_1e22_per_cm3": 0.254, "Hall_density_per_atom": 0.0753, "Hall_mobility_for_each_nm_of_path_cm2_V_s": 10.1}, "HSE06": {"sign": "as of electrons", "Hall_density_1e22_per_cm3": 0.27, "Hall_density_per_atom": 0.0802, "Hall_mobility_for_each_nm_of_path_cm2_V_s": 10.2}, "r²SCAN with spin–orbit coupling": {"sign": "as of electrons", "Hall_density_1e22_per_cm3": 0.48, "Hall_density_per_atom": 0.143, "Hall_mobility_for_each_nm_of_path_cm2_V_s": 4.43}}, "by_band_in_r²SCAN_for_equal_paths": {"about": "The bands near the Fermi level, upwards in energy, but for those with next to no part. Two that a screw axis sticks together on a face of the zone count as one.", "bands": [{"percent_of_the_conductivity": 19.7, "part_of_the_mean_Hall_coefficient_1e-10_m3_C": 6.61}, {"percent_of_the_conductivity": 79.3, "part_of_the_mean_Hall_coefficient_1e-10_m3_C": -29.5}, {"percent_of_the_conductivity": 1.0, "part_of_the_mean_Hall_coefficient_1e-10_m3_C": -0.876}]}, "magnetoresistance": {"about": "The rise of the resistivity in a field, in % and to no finer than 0.001, for equal paths. It depends only on the field times the path. A mean is over fields and currents along x, y and z. These values have no lab check.", "transverse_mean": {"r²SCAN": {"100 T nm": 7.6, "1000 T nm": 140.0}, "PBEsol": {"100 T nm": 6.9, "1000 T nm": 140.0}, "LAK": {"100 T nm": 7.7, "1000 T nm": 140.0}, "HSE06": {"100 T nm": 7.7, "1000 T nm": 140.0}, "r²SCAN with spin–orbit coupling": {"100 T nm": 3.1, "1000 T nm": 67.0}}, "longitudinal_mean": {"r²SCAN": {"100 T nm": 2.2, "1000 T nm": 18.0}, "PBEsol": {"100 T nm": 2.4, "1000 T nm": 21.0}, "LAK": {"100 T nm": 2.2, "1000 T nm": 16.0}, "HSE06": {"100 T nm": 2.4, "1000 T nm": 19.0}, "r²SCAN with spin–orbit coupling": {"100 T nm": 0.6, "1000 T nm": 7.7}}}, "Fermi_surface": {"r²SCAN": {"rho_lambda_1e-16_ohm_m2": 23.2, "mean_speed_1e5_m_s": 9.8, "ballistic_conductance_1e15_S_m2": {"(001)": 0.301, "(110)": 0.324, "(111)": 0.328}}, "PBEsol": {"rho_lambda_1e-16_ohm_m2": 21.8, "mean_speed_1e5_m_s": 9.17, "ballistic_conductance_1e15_S_m2": {"(001)": 0.33, "(110)": 0.346, "(111)": 0.346}}, "LAK": {"rho_lambda_1e-16_ohm_m2": 24.3, "mean_speed_1e5_m_s": 9.91, "ballistic_conductance_1e15_S_m2": {"(001)": 0.287, "(110)": 0.31, "(111)": 0.316}}, "HSE06": {"rho_lambda_1e-16_ohm_m2": 22.6, "mean_speed_1e5_m_s": 10.6, "ballistic_conductance_1e15_S_m2": {"(001)": 0.309, "(110)": 0.334, "(111)": 0.339}}, "r²SCAN with spin–orbit coupling": {"rho_lambda_1e-16_ohm_m2": 29.3, "mean_speed_1e5_m_s": 7.66, "ballistic_conductance_1e15_S_m2": {"(001)": 0.234, "(110)": 0.257, "(111)": 0.261}}}, "at_0_K": {"Hall_coefficient_1e-10_m3_C": {"r²SCAN": {"equal_mean_free_paths": -28.5, "equal_relaxation_times": -9.99}}, "largest_change_of_a_component_with_finer_meshes_and_sheets_in_r²SCAN": {"equal_mean_free_paths": {"1e-10_m3_C": 0.061, "percent_of_the_largest_component": 0.2}, "equal_relaxation_times": {"1e-10_m3_C": 0.058, "percent_of_the_largest_component": 0.6}}}, "copper_calculated_likewise": {"Hall_coefficient_at_295_K_1e-10_m3_C": {"with_the_phonons'_scattering": {"r²SCAN": -0.399, "PBEsol": -0.389, "RPBE": -0.477}, "equal_mean_free_paths": {"r²SCAN": -0.357, "PBEsol": -0.358, "LAK": -0.35, "HSE06": -0.375}, "equal_relaxation_times": {"r²SCAN": -0.452, "PBEsol": -0.453, "LAK": -0.444, "HSE06": -0.472}}, "transverse_magnetoresistance_at_100_T_nm_percent": {"r²SCAN": 0.027, "PBEsol": 0.027, "LAK": 0.027, "HSE06": 0.028}}, "structure_in_r²SCAN": {"conventional_cell": {"lengths_A": [4.9142, 4.9142, 4.9142], "angles_deg": [90.0, 90.0, 90.0]}, "primitive_vectors_A": [[4.9142, 0.0, 0.0], [0.0, 4.9142, 0.0], [0.0, 0.0, 4.9142]], "fractional_sites": [["Ca", 0.0, 0.0, 0.0], ["Pb", 0.0, 0.5, 0.5], ["Pb", 0.5, 0.0, 0.5], ["Pb", 0.5, 0.5, 0.0]]}, "notes_on_the_results": {"doubts": ["Its lattice has imaginary harmonic phonons at 295 K in r²SCAN, of up to 2.8i meV. Whether the real crystal keeps this structure wasn't calculated. In r²SCAN the program warned that its phonons hadn't converged with their meshes."]}, "run_times": ["r²SCAN relaxation of the crystal, with a search for lower electronic states, in our DFT code (4 atoms): 20 s on 32 vCPUs (AMD EPYC).", "r²SCAN Fermi sheets at 295 K, with their orbits in a magnetic field, in our DFT code, in which at least one calculation stopped for want of memory: 15 s on 16 vCPUs (Intel Xeon).", "r²SCAN Fermi sheets at 295 K, with their orbits in a magnetic field, in our DFT code (4 atoms): 90 s on 16 vCPUs (AMD EPYC).", "r²SCAN Fermi sheets at 0 K, with their orbits in a magnetic field, in our DFT code, 2 runs (4 atoms): 49 to 96 s each on 16 vCPUs (AMD EPYC 9755, Intel Xeon).", "PBEsol Fermi sheets at 295 K, with their orbits in a magnetic field, in our DFT code, in which at least one calculation stopped for want of memory: 37 s on 16 vCPUs (Intel Xeon).", "PBEsol Fermi sheets at 295 K, with their orbits in a magnetic field, in our DFT code (4 atoms): 58 s on 16 vCPUs (AMD EPYC).", "LAK Fermi sheets at 295 K, with their orbits in a magnetic field, in our DFT code, in which at least one calculation stopped for want of memory: 26 s on 16 vCPUs (Intel Xeon).", "LAK Fermi sheets at 295 K, with their orbits in a magnetic field, in our DFT code (4 atoms): 142 s on 16 vCPUs (Intel Xeon).", "HSE06 Fermi sheets at 295 K, with their orbits in a magnetic field, in our DFT code, in which at least one calculation stopped for want of memory: 36 s on 16 vCPUs (Intel Xeon).", "HSE06 Fermi sheets at 295 K, with their orbits in a magnetic field, in our DFT code (4 atoms): 108 s on 16 vCPUs (Intel Xeon).", "r²SCAN with spin–orbit coupling Fermi sheets at 295 K, with their orbits in a magnetic field, in our DFT code, in which at least one calculation stopped for want of memory: 92 s on 16 vCPUs (Intel Xeon).", "r²SCAN with spin–orbit coupling Fermi sheets at 295 K, with their orbits in a magnetic field, in our DFT code (4 atoms): 28 s on 16 vCPUs (AMD EPYC).", "r²SCAN phonons and their Hall coefficient, in our DFT code (4 atoms): 1,187 s on 32 vCPUs (AMD EPYC 9755).", "PBEsol relaxation of the crystal, with a search for lower electronic states, in our DFT code (4 atoms): 34 s on 32 vCPUs (Intel Xeon).", "PBEsol phonons and their Hall coefficient, in our DFT code (4 atoms): 752 s on 32 vCPUs (Intel Xeon).", "RPBE relaxation of the crystal, with a search for lower electronic states, in our DFT code (4 atoms): 20 s on 32 vCPUs (AMD EPYC).", "RPBE phonons and their Hall coefficient, in our DFT code (4 atoms): 845 s on 32 vCPUs (Intel Xeon).", "r²SCAN Fermi sheets at 295 K, for the sum over their triangles, in our DFT code (4 atoms): 402 s on 16 vCPUs (AMD EPYC 9755).", "PBEsol Fermi sheets at 295 K, for the sum over their triangles, in our DFT code (4 atoms): 73 s on 16 vCPUs (Intel Xeon).", "LAK Fermi sheets at 295 K, for the sum over their triangles, in our DFT code (4 atoms): 71 s on 16 vCPUs (Intel Xeon).", "HSE06 Fermi sheets at 295 K, for the sum over their triangles, in our DFT code (4 atoms): 82 s on 16 vCPUs (Intel Xeon).", "r²SCAN with spin–orbit coupling Fermi sheets at 295 K, for the sum over their triangles, in our DFT code, 2 runs (4 atoms): 24 to 150 s each on 16 vCPUs (Intel Xeon)."]}